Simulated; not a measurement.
{"title": "Electromigration: the electrons' wind on Y as it jumps into a vacancy of Al2Y", "method": "Plane-wave PAW DFT, at 570 eV with a Fermi–Dirac smearing of 0.1 eV and no spin–orbit coupling, in a cell of 96 sites at the cold lattice. r²SCAN relaxed this named jump's ends, from shaken starts, and its path, by a nudged elastic band of five images that also tried three routes to the side, and searched its start and top for lower electronic states. Other routes through the crystal weren't searched here. On a spline through that band, and with no further relaxation, 11 images (half of them by symmetry) gave self-consistent Hamiltonians on 4×4×4 k-points, which the program projected on s, p and d orbitals on 2×2×2. The highest energy is that of a parabola through the top three. The wind is from our own script, and not from that program. It sets each Hamiltonian into the infinite crystal, solves for the scattered waves at the Fermi level (broadened by 0.06 eV) to all orders, fills them as a current would with one relaxation time for all, and sums their work on the atom and its yielding neighbours. Between images it interpolates the Hamiltonians by a cubic, and takes more points of that wherever the force peaks. PBEsol, RPBE and LAK take the same path, scaled to each one's own volume of the crystal, and start from the same spin state. This is a jump in the bulk, whereas atoms in a thin line mostly move along its boundaries and faces. LAK's energies aren't given.", "our tests": "From cells of 64 sites to ones of 108 or 125, r²SCAN's K changed by 1 to 11% for the own atoms of Al, Cu and Mo, by 9 µΩ·cm (over half of a value near zero) for Rh's, and by 40% for Ni in NiAl. From about 100 sites to twice as many, it changed by 7% for that jump and by 4% for one of Al in CuAl2. Twice as many images changed it by 2% or less for Mn in Cu and Nb in Al3Nb, by 3 and 12 µΩ·cm (17% and nearly all, of values near zero) for Ir in IrAl and Rh in RhSi, and by 6 to 48% for Co in Cu, Rh, Ir, W and Co2Si, whose electronic state seems to switch on the way. A band of 11 images changed it by at most 5% in five crooked jumps, and twice the broadening raised Mo's by 11%. On unrelaxed jumps in PBEsol, a rough second route through the program's own linear response gave the force at the top within about 15% in Cu and Al and 35% in Mo. The single relaxation time is untested, and matters most where electrons and holes nearly cancel.", "lab check": "This method missed its lab check. Against 14 firmly measured effective charges times resistivities, nearly all in noble or simple metals, the main method had the wrong sign in 1 (sodium, whose cold cell distorted), and erred by a factor of 1.7 on average, with a wrong sign counted as tenfold. Against 14 less certain ones it had the wrong sign in 4, and the factor was 3.3. In transition metals its sign was wrong in 3 of 4. Most measurements include the direct force, and laboratories differ severalfold. We found none for Ru, Mo, Rh, Ir, W or a compound.", "host": {"formula": "Al2Y", "structure": "C15", "space group": "Fd-3m (227)", "a, b and c in r²SCAN, Å": [7.855, 7.855, 7.855]}, "jump": {"sites": "from the Y site to another", "length, Å": 3.4, "in units of a, b and c": [-0.25, 0.25, 0.25], "its path, in r²SCAN": "With its copies this jump leads through the whole crystal."}, "result": {"about": "K is the current's work over the whole jump, divided by the jump's length, the charge e and the current density. It's negative where the atom is pushed along the electrons' flow, towards the anode, and K over the metal's resistivity is the wind's part of this jump's effective charge Z*. The field's direct force isn't in it. An element's measured Z* combines all the jumps that carry it through the crystal, and a solute's also has the flow of vacancies around it.", "the wind's coefficient K, in µΩ·cm, for a current along the jump": {"r²SCAN": -310, "PBEsol": -285, "RPBE": -312, "LAK": -339}, "K with the Fermi level 0.05 eV lower and higher, in r²SCAN": [-279, -335], "direction": "As calculated, with the current along the jump, the wind pushes it along the electrons' flow in each method, and their range is 17% of their mean. K's real sign may be the opposite, since this method often had the wrong sign against the few, uncertain measurements in transition metals.", "the size of its mean force at 10 MA/cm², in r²SCAN, eV/µm": 0.31, "the highest energy over the start, with no current, eV": {"r²SCAN": 0.67, "PBEsol": 0.68, "RPBE": 0.58}, "rates": {"about": "The common logarithm of (kT/h) exp(−E/kT), per second, for this jump once the vacancy is there, with the highest energy as E. The prefactor is assumed, so it may be a power of ten or two off. In our tests, larger cells changed such barriers by up to 7%, or by up to about 2.5 powers of ten at 105 °C.", "105 °C": {"r²SCAN": 4.0, "PBEsol": 3.8, "RPBE": 5.2}, "400 °C": {"r²SCAN": 8.1, "PBEsol": 8.1, "RPBE": 8.8}}}, "along the path, in r²SCAN": {"the atom's progress along the jump at each image, Å": [0.25, 0.52, 0.79, 1.09, 1.4, 1.7, 2.01, 2.31, 2.61, 2.89, 3.15], "energy at each image, eV": [0.0, 0.08, 0.27, 0.48, 0.62, 0.66, 0.62, 0.48, 0.27, 0.08, 0.0], "K in each stretch between images, µΩ·cm": [-379, -504, -495, -329, -129, -129, -329, -495, -504, -379], "its nearest atoms in r²SCAN, Å": {"at the start": ["6 Al at 3.17", "3 Al at 3.30", "3 Al at 3.44", "3 Y at 3.47"], "at the top": ["6 Al at 2.97"]}, "the whole defect's resistivity, µΩ·cm per at.%": {"by our script, with Ziman's formula, along the jump": {"at the start": 39.2, "at the middle image": 59.1}, "at the start, as a mean over directions": {"by that formula": 39.4, "by the program's own solver, in r²SCAN": 40.2}}}, "series": ["The electrons' wind on the host atoms in conductors for wiring"], "structures, in r²SCAN": {"crystal": {"primitive vectors, Å": [[0.0, 3.9274, 3.9274], [3.9274, 0.0, 3.9274], [3.9274, 3.9274, 0.0]], "atoms, Å": ["Y 5.8912 5.8912 5.8912", "Y 3.9274 3.9274 3.9274", "Al 2.9456 0.9819 2.9456", "Al 2.9456 2.9456 0.9819", "Al 0.9819 2.9456 2.9456", "Al 0.9819 0.9819 0.9819"], "supercell, in primitive vectors": [[1, 1, 1], [-1, 3, -1], [-3, 1, 1]]}, "the jump's two sites, Å": [[5.8912, 5.8912, 5.8912], [3.9274, 7.8549, 7.8549]], "the atom and its nearest at the start, from its first site": ["Y -0.145 0.144 0.145", "Al -0.95 -1.03 2.979", "Al -2.98 -1.029 0.951", "Al -2.98 0.951 -1.03", "Al 1.031 0.95 2.979", "Al 1.03 2.98 0.95", "Al -0.95 2.979 -1.03", "Al -0.984 0.984 -2.932", "Al -0.985 -2.933 0.985", "Al 2.933 0.984 0.984", "Al 0.962 -2.918 -0.962", "Al 0.963 -0.962 -2.918", "Al 2.918 -0.962 -0.962", "Y 1.946 -1.944 1.964", "Y -1.965 -1.945 -1.945", "Y 1.946 1.967 -1.945", "Al -4.96 0.95 0.951", "Al -0.951 0.951 4.959", "Al -0.949 4.96 0.95"], "the atom and its nearest at the top, from its first site": ["Y -0.982 0.982 0.982", "Al -3.082 -1.118 0.982", "Al -0.982 -1.118 3.082", "Al 1.118 3.082 0.982", "Al -0.982 3.082 -1.118", "Al -3.083 0.982 -1.118", "Al 1.119 0.982 3.082", "Al -4.894 0.967 0.967", "Al -0.967 0.967 4.894", "Al -0.997 0.996 -2.93", "Al 2.931 0.997 0.997", "Al -0.966 4.895 0.967", "Al -0.998 -2.932 0.997", "Y -3.808 3.807 0.092", "Y 1.845 -1.843 1.871", "Y -0.092 3.808 3.809", "Y -1.872 -1.845 -1.845", "Y -3.81 0.09 3.809", "Y 1.846 1.873 -1.845"]}, "run_times": ["r²SCAN relaxation of the perfect crystal (6 atoms): 11 s on 8 vCPUs (AMD EPYC).", "r²SCAN relaxations and nudged elastic band in the DFT code (95 atoms): 2,538 s on 16 vCPUs (Intel Xeon 6975P-C).", "r²SCAN single points along a jump, with their models in local orbitals, in the DFT code (95 atoms): 2,880 s on 16 vCPUs (Intel Xeon).", "PBEsol stresses of the perfect crystal, for its volume, in the DFT code (6 atoms): 15 s on 8 vCPUs (AMD EPYC).", "PBEsol single points along a jump, with their models in local orbitals, in the DFT code (95 atoms): 1,083 s on 16 vCPUs (Intel Xeon 6975P-C).", "RPBE stresses of the perfect crystal, for its volume, in the DFT code (6 atoms): 16 s on 8 vCPUs (AMD EPYC).", "RPBE single points along a jump, with their models in local orbitals, in the DFT code (95 atoms): 1,927 s on 16 vCPUs (Intel Xeon).", "LAK stresses of the perfect crystal, for its volume, in the DFT code (6 atoms): 31 s on 8 vCPUs (Intel Xeon).", "LAK single points along a jump, with their models in local orbitals, in the DFT code (95 atoms): 1,958 s on 16 vCPUs (Intel Xeon Platinum 8488C).", "r²SCAN residual resistivity in the DFT code (95 atoms): 146 s on 16 vCPUs (Intel Xeon)."]}